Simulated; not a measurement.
{"formula": "BaBSe3", "space_group": "P2_1/c", "property": "Bader charges", "method": {"name": "r²SCAN+rVV10, with Bader's analysis of the density", "program": "our DFT code", "known_error": "In our tests on over 100 crystals, our DFT code's and VASP's mean charges of an element differed by 0.01 e in the median, and by about 0.3 e at most, in perchlorates, where our DFT code's match a calculation with all the electrons."}, "notes": ["Sites are numbered by element in the order of the structure's list, and are given only where an element's atoms differ by 0.05 e or more.", "A Bader charge is not an oxidation state: in a salt it's usually smaller, and in an alloy it also counts how the atoms share the space.", "Our own script averages the atoms' charges, and gives any maximum of the density on a bond between two like atoms of a non-metal or metalloid to those atoms.", "The remaining notes are on the crystal's structure and ground state.", "The gap in r²SCAN+rVV10 is typically 20 to 30% too narrow, by our tests."], "structure": {"cell": {"a": 8.208, "b": 6.921, "c": 12.024, "beta": 127.72}, "sites": [["Ba", "4e", 0.2249, 0.2126, 0.1441], ["B", "4e", 0.3131, 0.7169, 0.491], ["Se", "4e", 0.1463, 0.5212, 0.3539], ["Se", "4e", 0.2637, 0.7, 0.123], ["Se", "4e", 0.4386, 0.1655, 0.4836]], "relaxed_in": "r²SCAN+rVV10", "starting_structure": "a calculated one from the Alexandria database"}, "values": {"mean_charges_e": {"Ba": 1.48, "B": 0.87, "Se": -0.78}, "charges_of_unlike_sites_e": {"Se1": -0.9, "Se2": -0.97, "Se3": -0.48}, "mean_basin_volumes_Å3": {"Ba": 27.5, "B": 8.6, "Se": 33.0}}, "ground_state": {"method": "r²SCAN+rVV10", "program": "our DFT code", "energy_above_hull_meV_per_atom": 59, "magnetic_order": "none"}, "run_times": {"this_property": ["Our DFT code, r²SCAN+rVV10 single point with Bader charges (20 atoms, 72 k-points): 21 s on 16 vCPUs (AMD EPYC)."]}}